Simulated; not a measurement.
{"formula": "CaTiO3", "space_group": "Pnma", "property": "self-trapping of a carrier as a small polaron", "of": {"carrier": "electron"}, "method": {"name": "r²SCAN supercell at one k-point, searched from several distortions in PBEsol, with the carrier's self-interaction avoided by taking its energy from an orbital of the distorted, neutral cell and its forces from a run with a twentieth of it", "program": "VASP 6.6.1, with our DFT code for the permittivities", "known_error": "In 34 cases in oxides and halides, of which only three were free holes, it agreed with measurement on whether a carrier traps itself."}, "notes": ["A starting distortion around a single atom was calculated for Ti, and for no other element.", "The remaining notes are on the crystal's structure and ground state.", "The gap in r²SCAN is typically 20 to 30% too narrow, by our tests."], "caution": "Some of these results are doubtful; see the notes after them.", "values": {"trapping_energy_eV": 0.0}, "structure": {"cell": {"a": 5.451, "b": 7.624, "c": 5.362}, "sites": [["Ca", "4c", 0.042, 0.25, 0.4913], ["Ti", "4a", 0, 0, 0], ["O", "4c", 0.481, 0.25, 0.5768], ["O", "8d", 0.21, 0.5403, 0.7094]], "relaxed_in": "r²SCAN", "starting_structure": "a measured one from the Crystallography Open Database"}, "ground_state": {"method": "r²SCAN", "program": "our DFT code", "energy_above_hull_meV_per_atom": 0, "magnetic_order": "none"}, "notes_on_the_results": {"notes": ["By its imaginary polar vibration the perfect crystal would distort at 0 K, and these numbers are for the undistorted form.", "The supercell has 80 atoms, and its images lie 10.7 Å apart. In that cell, at one mean-value k-point, away from Γ, VASP relaxed two starting distortions with PBEsol, in which none bound the electron, and then the likeliest of them with r²SCAN. In r²SCAN, at that k-point, the undistorted cell's lowest empty orbital is 94% on Ti, counting only what lies within spheres about the atoms, which would miss much of it if it is s-like.", "No self-trapped electron was found. From the likeliest starting structure it spread too far to count as localised in both functionals, even when the forces that it exerts on the atoms were artificially increased. So the trapping energy is given as 0. A large polaron, wider than the cell, isn't ruled out."]}, "run_times": {"this_property": ["Our DFT code, r²SCAN single point (20 atoms, 36 k-points): 8 s on 4 vCPUs (AMD EPYC).", "Our DFT code, r²SCAN DFPT Γ-point phonons, permittivity and Born charges with their ground state (20 atoms, 72 k-points, further k-points of its own for the field's response): 75 s on 16 vCPUs (AMD EPYC).", "Our DFT code, r²SCAN DFPT Γ-point phonons with their ground state (20 atoms, 280 k-points): 2.1 min on 16 vCPUs (AMD EPYC).", "pydefect, finite-size charge corrections, 3 runs: 2 to 3 s each on 4 vCPUs (AMD EPYC), summing to 8 s."]}}